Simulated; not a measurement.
{"formula": "AgZn2GaO4", "space_group": "I-42m", "property": "self-trapping of a carrier as a small polaron", "of": {"carrier": "electron"}, "method": {"name": "r²SCAN supercell at one k-point, searched from several distortions in PBEsol, with the carrier's self-interaction avoided by taking its energy from an orbital of the distorted, neutral cell and its forces from a run with a twentieth of it", "program": "VASP 6.6.1, with our DFT code for the permittivities", "known_error": "In 34 cases in oxides and halides, of which only three were free holes, it agreed with measurement on whether a carrier traps itself."}, "notes": ["A starting distortion around a single atom was calculated for Zn and Ag, and for no other element.", "The remaining notes are on the crystal's structure and ground state.", "r²SCAN puts Cu's and Ag's filled d levels too high, so such a compound's gap is typically 0.8 to 1.5 eV too narrow, and can close."], "values": {"trapping_energy_eV": 0.0}, "structure": {"cell": {"a": 4.84, "c": 8.588}, "sites": [["Ag", "2a", 0, 0, 0], ["Zn", "4d", 0, 0.5, 0.25], ["Ga", "2b", 0, 0, 0.5], ["O", "8i", 0.2091, 0.2091, 0.3637]], "relaxed_in": "r²SCAN", "starting_structure": "a calculated one from the Alexandria database"}, "ground_state": {"method": "r²SCAN", "program": "our DFT code", "energy_above_hull_meV_per_atom": 79, "magnetic_order": "none"}, "notes_on_the_results": {"notes": ["The supercell has 64 atoms, and its images lie 9.7 Å apart. In that cell, at one mean-value k-point, away from Γ, VASP relaxed three starting distortions with PBEsol, in which none bound the electron, and then the likeliest of them with r²SCAN. In r²SCAN, at that k-point, the undistorted cell's lowest empty orbital is 51% on O, 22% on Zn, 17% on Ag and 10% on Ga, counting only what lies within spheres about the atoms, which would miss much of it if it is s-like.", "No self-trapped electron was found. From the likeliest starting structure it spread too far to count as localised in both functionals, even when the forces that it exerts on the atoms were artificially increased. So the trapping energy is given as 0. A large polaron, wider than the cell, isn't ruled out."]}, "run_times": {"this_property": ["Our DFT code, r²SCAN single point (8 atoms, 5×5×5 k-mesh): 4 s on 4 vCPUs (AMD EPYC 9R45).", "Our DFT code, r²SCAN DFPT Γ-point phonons, permittivity and Born charges with their ground state (8 atoms, 432 k-points, 12×12×12 k-mesh for the density and further k-points of its own for the field's response): 2.1 min on 16 vCPUs (AMD EPYC)."]}}